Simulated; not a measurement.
{"formula": "FePaAsO5", "space_group": "C2/c", "property": "band gap", "method": {"name": "HSE06, without phonons or spin–orbit coupling, but for the values that name the coupling", "program": "dft", "known_error": "In our tests on 44 magnetic insulators of 3d metals, HSE06 missed the measured gap, mostly an edge of absorption, by 0.7 eV on average, and was usually too wide."}, "notes": ["Whether the gap is direct is judged in the zone of the magnetic cell, which is twice as large as the crystal's primitive cell and folds its bands.", "Excitations within a partly filled d shell can absorb light far below this gap.", "That is with the moments along c, and is only an estimate, since a magnet's band edges may be other states in the two methods.", "The remaining notes are on the crystal's structure and ground state.", "Few compounds of Pa have been made, so a missing competing phase is likelier than usual.", "r²SCAN+U can choose the wrong magnetic order, or give one to a crystal that really has none."], "values": {"band_gap_eV": 3.13, "gap_type": "indirect", "least_direct_gap_eV": 3.18, "band_gap_with_spin_orbit_eV": 3.06, "sizes_of_the_largest_moments_within_atomic_spheres_μB": {"Fe": 3.28}}, "structure": {"cell": {"a": 7.216, "b": 10.117, "c": 7.391, "beta": 108.13}, "sites": [["Fe", "4e", 0, 0.01, 0.25], ["Pa", "4c", 0.25, 0.25, 0], ["As", "4e", 0, 0.4839, 0.25], ["O", "4e", 0, 0.8053, 0.25], ["O", "8f", 0.0455, 0.3685, 0.096], ["O", "8f", 0.1768, 0.0684, 0.1166]], "relaxed_in": "r²SCAN+U (U = 2.5 eV on Fe)", "starting_structure": "a calculated one from the Alexandria database"}, "ground_state": {"method": "r²SCAN+U", "program": "dft", "energy_above_hull_meV_per_atom": 231, "band_gap_eV": 2.14, "band_gap_with_spin_orbit_eV": 2.06, "magnetic_order": "antiferromagnetic"}, "notes_on_the_results": {"notes": ["The gap with spin–orbit coupling is HSE06's, less the 0.07 eV that the coupling takes from the gap in r²SCAN+U on this structure."]}, "run_times": {"this_property": ["HSE06 single point with band energies (32 atoms, 18 k-points, bands at 7 k-points, spin-polarised): 14 min on 32 vCPUs (Intel Xeon)."]}}